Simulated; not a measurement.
{"formula": "Zn8Al", "space_group": "I4/mmm", "property": "optical response and colour of a metal", "method": {"name": "r²SCAN", "program": "dft", "known_error": "In our tests on 21 metals, its reflectance near 633 nm missed the measured one by 4 percentage points in the median, but by 19 to 28 in copper, TiN and AuAl₂, and in an earlier test by 38 in VN."}, "notes": ["The spectrum is that of independent particles, without local fields or spin–orbit coupling. The free electrons' damping isn't calculated, but taken as 0.1 eV. The transitions between bands are smeared by 0.1 eV, and their lifetimes, which would smooth peaks and dips, are left out.", "A reflectance is a flat surface's at normal incidence, and the colour is that of its mirror reflection in daylight. They and ε are means over polarisations. The film is free-standing and has that mean ε, and the sunlight is AM1.5G. The sphere is far smaller than the wavelength, and a value for a range is a mean over photon energy.", "The lowest plasmon is taken as the first energy at which ε₁ rises through zero with an ε₂ under 2, or under 5 if that zero is sharp. The strongest peak of energy loss can lie far higher. Over 8 eV ε₁ often grazes zero, so the plasmon can be many eV wide, and another zero could have counted. Its energy hasn't been tested against measurement."], "structure": {"cell": {"a": 10.246, "c": 2.569}, "sites": [["Zn", "8h", 0.3317, 0.3317, 0], ["Zn", "8i", 0.3338, 0, 0], ["Al", "2a", 0, 0, 0]], "relaxed_in": "r²SCAN", "starting_structure": "a calculated one from the Alexandria database"}, "values": {"unscreened_plasma_energy_of_free_electrons_eV": 9.36, "least_unscreened_plasma_energy_over_polarisations_eV": 6.84, "polarisation_of_plasmon_and_onset": "across c", "lowest_plasmon_eV": 12.63, "interband_onset_eV": null, "reflectance_percent": {"450 nm": 84, "550 nm": 79, "633 nm": 77, "650 nm": 77}, "permittivity_at_633_nm": {"ε1": -15, "ε2": 35}, "interband_ε2": {"0.5 eV": 84, "0.75 eV": 43, "1 eV": 29, "1.25 eV": 17, "1.5 eV": 16, "2 eV": 35, "3 eV": 12, "5 eV": 1.6}, "plasmonic_quality_−ε1/ε2_at_633_nm": 0.44, "colour_CIELAB": {"L*": 91, "a*": 0, "b*": -3, "C*": 3}, "sunlight_absorbed_by_an_opaque_piece_percent": 18, "daylight_through_a_10_nm_film_percent": 9, "width_of_hyperbolic_range_eV": 0.34, "absorption_of_a_small_sphere_in_water_um2_per_um3": {"400 to 700 nm": 4.6, "700 to 1350 nm": 2.2}, "mean_interband_ε2_from_800_to_2500_nm": 33}, "ground_state": {"method": "r²SCAN", "program": "dft", "energy_above_hull_meV_per_atom": 46, "magnetic_order": "none"}, "notes_on_the_results": {"notes": ["The free electrons' plasma energy is 9.36 eV (10.4 across c and 6.8 along c). The plasmon is given for light polarised across c, where the crystal conducts best. With the transitions between bands, the lowest plasmon lies at 12.63 eV, where that polarisation's ε₁ rises through zero and ε₂, with the free electrons' part, is 0.60.", "Up to 8 eV, the mean ε₂ of the transitions between bands has a local peak of 35 at 2.1 eV. For light polarised across c, the ε₂ of the transitions between bands is already over 1 at 0.3 eV, the lowest energy that is looked at, so no onset is given. A clear window, in which it stays under 1 just above the plasmon, is looked for only where the plasmon lies under 5 eV.", "At 633 nm, by axis, ε is −32 + 23i across c and 18 + 59i along c. Depending on the polarisation, it reflects 83% across c and 67% along c, a contrast of 16 points.", "Between 0.5 and 5 eV, a small sphere of it in water absorbs with its most prominent peak at 1.21 eV, where its cross-section for each volume is 5.4 μm² per μm³ and ε is −3.5 + 8.5i for the polarisation that absorbs most. By 5 eV that cross-section has risen further, to 48. The sphere's plasmon needs ε₁ near −3.5 and a small ε₂.", "From 1.36 eV to 1.70 eV the crystal is hyperbolic: ε₁ is negative for one polarisation and positive for another, and in both larger in size than ε₂. The loss matters least at 1.48 eV, where ε is −58 + 20i across c and 21 + 15i along c. Its lower end is set by the positive ε₁, and just beyond it ε is 9.8 + 10i along c. Its upper end is set by the positive ε₁, and just beyond it ε is 34 + 35i along c.", "The remaining notes are on the crystal's structure and ground state.", "Another structure of this formula, one from Alexandria in space group I4/mmm too but with its atoms arranged differently, lies 13 meV per atom below the crystal."]}, "run_times": {"this_property": ["r²SCAN single point with independent-particle optics (9 atoms, 648 k-points, 95 bands, k·p interpolation between the k-points): 1.9 min on 4 vCPUs (AMD EPYC)."]}}